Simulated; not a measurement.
{"formula": "MgS", "space_group": "Fm-3m", "property": "relaxed structure and ground state", "method": {"name": "RPBE", "program": "dft", "in_general": "The crystal is relaxed with density functional theory in a plane-wave PAW code, using RPBE, a GGA functional, with spin. DFT starts from a learned potential's guess (PET-MAD or PET-OMat) where that lies near the starting structure, and from the starting structure too where the guess goes far. A few collinear magnetic orders are tried wherever a moment survives, and the relaxation keeps the starting symmetry unless such an order lowers it. All this is at 0 K, for perfectly ordered crystals, without zero-point energy, spin–orbit coupling, a Hubbard U or long-range dispersion forces."}, "structure": {"cell": {"a": 5.281}, "sites": [["Mg", "4a", 0, 0, 0], ["S", "4b", 0.5, 0.5, 0.5]], "relaxed_in": "RPBE", "starting_structure": "a measured one from the Crystallography Open Database", "before_relaxation": {"space_group": "Fm-3m", "cell": {"a": 5.203}, "sites": [["Mg", "4a", 0, 0, 0], ["S", "4b", 0.5, 0.5, 0.5]]}}, "values": {"volume_Å3_per_atom": 18.41, "density_g_per_cm3": 2.54, "formation_energy_eV_per_atom": -1.365, "band_gap_eV": 2.85, "least_direct_gap_eV": 3.55, "magnetic_order": "none"}, "measured": ["Measured at an unlisted temperature: a = 5.203 Å (Wyckoff, Crystal Structures, volume 1, 1963; COD 9008672). The relaxed volume is 4.6% larger."], "notes_on_the_results": {"notes": ["Relaxed MgS: space group Fm-3m, 2 atoms in the primitive cell, 18.41 Å³ per atom, 2.54 g/cm³", "Neighbours: Mg has 6 S at 2.64 Å [MgS₆ octahedron]. S has 6 Mg at 2.64 Å. The shortest Mg–Mg distance is 3.73 Å.", "Formation energy: −1.365 eV per atom, from hcp Mg (space group P6_3/mmc) and orthorhombic S₈ (space group Fddd).", "Magnetism: no moments survive from a start with parallel spins.", "Band gap (RPBE): 2.85 eV, indirect, from Γ to X. The least direct gap is 3.55 eV, at Γ."]}, "run_times": {"this_calculation": ["RPBE single point, 2 runs (2 atoms): 1 s (6×6×6 k-mesh, spin-polarised) and 1 s (1,024 k-points) on 4 vCPUs.", "RPBE relaxation (2 atoms, 6×6×6 k-mesh, 5 steps): 3 s on 4 vCPUs (Intel Xeon).", "RPBE single point with band energies, 4 runs (2 atoms, 6×6×6 k-mesh): from 1 s (bands at 68 k-points) to 2 s (bands at 18 k-points) on 4 vCPUs, summing to 5 s.", "Together these used 40 vCPU-seconds."]}}